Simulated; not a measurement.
{"formula": "HoIr", "space_group": "Pm-3m", "property": "relaxed structure and ground state", "method": {"name": "LAK", "program": "VASP 6.6.1", "in_general": "The crystal is relaxed with density functional theory in VASP, a plane-wave PAW code, using LAK, a meta-GGA functional, with spin. DFT starts from a learned potential's guess (PET-MAD or PET-OMat) where that lies near the starting structure, and from the starting structure too where the guess goes far. A few collinear magnetic orders are tried wherever a moment survives, and the relaxation keeps the starting symmetry unless such an order lowers it. All this is at 0 K, for perfectly ordered crystals, without zero-point energy, spin–orbit coupling, a Hubbard U or long-range dispersion forces. VASP gives the energies, forces and stresses, and our own optimiser moves the atoms and the cell, with the stress corrected for the finite cutoff.", "caveats": ["Holding 4f in the core can leave false steps in formation energy against La and Lu, which keep it in the valence. We haven't measured them in LAK. A frozen 4f shell overstates the lanthanides' contraction. In our r²SCAN tests against measured cells, insulators' volumes were typically 2% too large with Pr or Nd and 1 to 2% too small with Dy to Tm, against 0.5% too large with Y, La or Lu.", "Our PAW files hold the 4f electrons of Ho in the core, as those of a trivalent ion, so its 4f moments and levels are left out unless a method treats that shell by name."]}, "notes": ["Ho is calculated as trivalent, with its 4f electrons held in the core, so their moment and levels are left out.", "Holding 4f in the core can leave false steps in formation energy against La and Lu, which keep it in the valence. We haven't measured them in LAK. A frozen 4f shell overstates the lanthanides' contraction. In our r²SCAN tests against measured cells, insulators' volumes were typically 2% too large with Pr or Nd and 1 to 2% too small with Dy to Tm, against 0.5% too large with Y, La or Lu."], "structure": {"cell": {"a": 3.443}, "sites": [["Ho", "1a", 0, 0, 0], ["Ir", "1b", 0.5, 0.5, 0.5]], "relaxed_in": "LAK", "starting_structure": "a measured one from the Crystallography Open Database", "before_relaxation": {"space_group": "Pm-3m", "cell": {"a": 3.383}, "sites": [["Ho", "1a", 0, 0, 0], ["Ir", "1b", 0.5, 0.5, 0.5]]}}, "values": {"volume_Å3_per_atom": 20.41, "density_g_per_cm3": 14.53, "formation_energy_eV_per_atom": -0.989, "band_gap_eV": 0.0, "magnetic_order_without_4f_moments": "antiferromagnetic", "net_spin_moment_without_4f_moments_μB_per_formula_unit": 0.0, "largest_atomic_spin_moment_without_4f_moments_μB": 0.56}, "measured": ["Measured at an unlisted temperature: a = 3.383 Å (Acta Crystallographica 18, 837, 1965; COD 2310186). The relaxed volume is 5.4% larger."], "notes_on_the_results": {"notes": ["Relaxed HoIr: space group Pm-3m, 2 atoms in the primitive cell, 20.41 Å³ per atom, 14.53 g/cm³", "Neighbours: Ho has 8 Ir at 2.98 Å and 6 Ho at 3.44 Å. Ir has 8 Ho at 2.98 Å and 6 Ir at 3.44 Å.", "Formation energy: −0.989 eV per atom, from hcp Ho (space group P6_3/mmc, with weak ferromagnetic 5d moments in LAK) and fcc Ir (space group Fm-3m).", "Magnetism: antiferromagnetic, with no net moment. Spins are opposed in 1/3 of the Ir–Ir pairs at 3.44 Å and in 2/3 at 4.87 Å. The spins form alternating (100) layers, 3.4 Å apart. The moments within atomic spheres, whose radii are about 0.4 of each atom's shortest bond and so grow with it, are Ir ±0.56 μB. Ho's 4f moment is left out, since its 4f electrons are held in the core.", "This is the lowest state found from five collinear starts. On the structure relaxed from parallel spins, rougher runs with fewer k-points give the states these energies in meV per Ir, by the share of Ir–Ir pairs that are opposed: this order (1/3 at 3.45 Å), −27; parallel, 0; 2/3 at 3.45 Å (0.2 μB on Ir), +16.2. With each relaxed and with the full k-points, this state lies 14.9 meV per Ir below parallel spins.", "This order strains the crystal by up to 1.7%, which is averaged out in the structure above.", "Band gap (LAK): none, as the valence and conduction bands overlap, by at least 0.56 eV. The density of states at the Fermi level, averaged over about 0.1 eV, is 0.14 per eV per atom."]}, "run_times": {"this_calculation": ["VASP, LAK single point, 10 runs (light settings): from 22 s (2 atoms, 11×11×11 k-mesh) to 19 min (4 atoms, 512 k-points, spin-polarised) on 4 vCPUs, summing to 35 min.", "VASP, LAK single point (4 atoms, 1,280 k-points, spin-polarised): 10 min on 16 vCPUs (Intel Xeon).", "The learned potential PET-OMat, finite-difference Hessian to precondition DFT's relaxation, 6 runs: from 7 s (2 atoms) to 12 s (4 atoms) on 4 vCPUs (AMD EPYC), summing to 56 s.", "VASP, LAK relaxation, 4 runs (spin-polarised): from 2.6 min (2 atoms, 1,372 k-points, 4 steps) to 32 min (4 atoms, 216 k-points, 5 steps) on 4 vCPUs (AMD EPYC), summing to 49 min.", "VASP, LAK relaxation, 3 runs (spin-polarised, 3 steps): from 3.1 min (2 atoms, 2,916 k-points) to 22 min (4 atoms, 1,296 k-points) on 16 vCPUs, summing to 33 min.", "VASP, LAK single point with band energies (4 atoms, 1,352 k-points, bands at 601 k-points, spin-polarised): 13 min on 16 vCPUs (AMD EPYC).", "Together these used 21 vCPU-hours."]}}